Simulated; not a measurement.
{"formula": "PdC10N2H8Br2Cl2", "space_group": "P-1", "property": "effective masses", "method": {"name": "r²SCAN+rVV10 without spin–orbit coupling or phonons, as the bare bands' conductivity masses, averaged over each edge's carriers at 300 K", "program": "The DFT code and BoltzTraP2 26.3.1"}, "notes": ["A carrier's mass is the harmonic mean over directions.", "The distance to the next band is the least at one k-point, among the states within 0.1 eV of the edge.", "A density-of-states mass gives the effective density of states at 300 K, and can lie under the conductivity mass where a band isn't parabolic.", "Values are capped at 50 mₑ. A heavier mass is only rough, and the interpolation's noise can make it far too light.", "Coordinates of k are in the reciprocal axes of the conventional cell.", "The remaining notes are on the crystal's structure and ground state.", "In a crystal of molecules, the gap in r²SCAN+rVV10 was typically 35 to 45% narrower than by G₀W₀ in our tests."], "caution": "Some of these results are doubtful; see the notes after them.", "structure": {"cell": {"a": 5.351, "b": 7, "c": 9.444, "alpha": 74.94, "beta": 86.04, "gamma": 84.49}, "sites": [["N", "2i", 0.264, 0.9043, 0.8654], ["H", "2i", 0.0772, 0.6556, 0.872], ["H", "2i", 0.2085, 0.9549, 0.3303], ["H", "2i", 0.3665, 0.5435, 0.6892], ["H", "2i", 0.4784, 0.1414, 0.8481], ["Pd", "1a", 0, 0, 0], ["C", "2i", 0.2356, 0.7388, 0.8232], ["C", "2i", 0.3636, 0.0455, 0.2889], ["C", "2i", 0.3993, 0.6759, 0.7216], ["C", "2i", 0.4004, 0.2115, 0.3365], ["C", "2i", 0.4622, 0.0087, 0.8119], ["Br", "2i", 0.1852, 0.2803, 0.4852], ["Cl", "2i", 0.0497, 0.6956, 0.1693]], "relaxed_in": "r²SCAN+rVV10", "starting_structure": "a measured one from the Crystallography Open Database"}, "values": {"electron_mass_mₑ": 20, "electron_masses_by_direction_mₑ": {"at 8° from b": 8.4, "at 14° from the normal to the ab plane": 47, "at 12° from a": "over 50"}, "electron_density_of_states_mass_mₑ": 17, "effective_density_of_conduction_states_at_300_K_per_cm3": 1.8e+21, "conduction_bottom_at": "zone-boundary point k = (0.5, 0.5, 0)", "distance_to_the_next_conduction_band_eV": 0.21, "hole_mass_mₑ": "over 50", "hole_masses_by_direction_mₑ": {"at 18° from the normal to the ac plane": 46, "at 18° from c": "over 50", "at 10° from a": "over 50"}, "hole_density_of_states_mass_mₑ": 22, "effective_density_of_valence_states_at_300_K_per_cm3": 2.6e+21, "valence_top_at": "zone-boundary point k = (0, 0.5, 0)", "distance_to_the_next_valence_band_eV": 0.11}, "ground_state": {"method": "r²SCAN+rVV10", "program": "dft", "energy_above_hull_meV_per_atom": 292, "magnetic_order": "none"}, "notes_on_the_results": {"notes": ["The conduction band comes within 0.02 eV of its bottom at the zone-boundary point k = (0, 0.5, 0) too.", "Electrons, whose edge lies at the zone-boundary point k = (0.5, 0.5, 0): 8.38 mₑ at 8° from b, 46.6 at 14° from the normal to the ab plane and 130 at 12° from a, with a harmonic mean of 20.2. Their band comes within 0.02 eV of that edge at the zone-boundary point k = (0, 0.5, 0), where the gap counts as direct. Their density-of-states mass, with all bands and valleys, is 17.0 mₑ. At the edge's own wavevector, the next band lies 0.46 eV higher. Among the states within 0.1 eV of the edge, that vertical distance falls to about 0.21 eV.", "Holes, whose edge lies at the zone-boundary point k = (0, 0.5, 0): 46.4 mₑ at 18° from the normal to the ac plane, 110 at 18° from c and 200 at 10° from a, with a harmonic mean of 84. Their density-of-states mass, with all bands and valleys, is 22.3 mₑ. At the edge's own wavevector, the next band lies 0.19 eV lower. Among the states within 0.1 eV of the edge, that vertical distance falls to about 0.11 eV.", "HSE06 puts the conduction bottom near k = (0, 0.25, 0.5), so the electrons' masses may differ from these.", "HSE06 puts the valence top at zone-boundary point k = (0.5, 0, 0.5), so the holes' masses may differ from these."], "on_the_method": {"known_error": "We have no test on crystals of molecules or on bands as narrow as its electrons' and holes', whose masses depend strongly on the functional, and whose real carriers often hop as small polarons."}}, "run_times": {"this_property": ["r²SCAN+rVV10 single point with band energies, 5 runs (25 atoms, 32 k-points): from 7 s (bands at 1 k-point) to 19 s (bands at 320 k-points) on 16 vCPUs, summing to 73 s.", "BoltzTraP2, band interpolation and Boltzmann transport (25 atoms, 5 bands, 350 irreducible k-points): 4 s on 4 vCPUs (AMD EPYC).", "Together these used 20 vCPU-minutes."]}}